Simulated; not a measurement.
{"series": "Sharp joins of Mo and Ru", "what_changes": "their faces or their orientation, and with those the strains of the match", "about": "These values are gathered from the members' own records, and the series may have further members that aren't given here. A pair of members is compared in the methods that have both. The methods disagree on it if two put it in opposite orders, each by more than any stated margin, and it's otherwise too close to tell if one is within that margin. Signs are counted likewise. A percentage is null where the mean size is within the margin. Agreement between methods doesn't show that they're right.", "quantities": [{"quantity": "the specific resistance at 300 K, in fΩ m²", "methods_and_checks": ["Landauer transmission at zero bias between perfect leads, by plane-wave DFT, with every method on one structure. The value is 1/G − (1/G₁ + 1/G₂)/2, where G₁ and G₂ are the ballistic conductances of the two leads alone. This method missed its lab check. On sharp joins of 27 pairs of elemental metals, the main method differed from the resistances measured in cold, mostly sputtered multilayers by a factor of 1.8 on average, with 16 too high, and several off by over threefold. A magnet counted by a quarter of the sum of its two spins' resistances. Without the 4 pairs that mix most in those samples the mean factor was 1.6. Where two pairs' measurements differ by over 75%, it ordered them rightly 83% of the time. Through a layer of h-BN it was many orders of magnitude under the one measurement, whose transferred sheet may not have been in clean contact. We found no usable measurement for a conducting liner, a residue or a compound's join."], "members": [{"member": "Mo(001) | Ru(10-10)", "note": "7:6 cells of Mo:Ru, with their closest rows 11° apart and strains of up to 1.5%. The first layers of the lower Mo and the upper Ru interlock, with mean heights under 0.5 Å apart, so that interface has one mixed layer. Other forms, in r²SCAN: 1.13 (0.00 J/m² higher).", "r²SCAN": 1.15, "PBEsol": 1.11, "LAK": 1.2}, {"member": "Ru(0001) | Mo(001)", "note": "5:3 cells of Ru:Mo, with their closest rows 14° apart and strains of up to 2.6%. The first layers of the lower Ru and the upper Mo interlock, with mean heights under 0.5 Å apart, so that interface has one mixed layer.", "r²SCAN": 1.07, "PBEsol": 1.01, "LAK": 1.15}, {"member": "Ru(0001) | Mo(110)", "note": "15:14 cells of Ru:Mo, with their closest rows 11° apart and strains of up to 1.4%.", "r²SCAN": 0.821, "PBEsol": 0.791, "LAK": 0.862}, {"member": "Ru(0001) | Mo(110), in a second orientation", "note": "12:11 cells of Ru:Mo, with their closest rows 14° apart and strains of up to 2.0%. Other forms, in r²SCAN: 0.872 (0.03 J/m² higher).", "r²SCAN": 0.876, "PBEsol": 0.84, "LAK": 0.923}], "agreement": {"margin": 0.02, "all methods": {"on_each_member's_sign": {"agree": 4, "disagree": 0}, "on_each_pair's_order": {"agree": 6, "disagree": 0}}, "PBEsol against r²SCAN": {"on_each_member's_sign": {"agree": 4, "disagree": 0}, "on_each_pair's_order": {"agree": 6, "disagree": 0}, "mean_difference": -0.0415, "mean_absolute_difference_as_percent_of_the_mean_size": 4.2, "mean_absolute_difference_in_changes_between_members_as_percent_of_their_mean_size": 8.0}, "LAK against r²SCAN": {"on_each_member's_sign": {"agree": 4, "disagree": 0}, "on_each_pair's_order": {"agree": 6, "disagree": 0}, "mean_difference": 0.0545, "mean_absolute_difference_as_percent_of_the_mean_size": 5.6, "mean_absolute_difference_in_changes_between_members_as_percent_of_their_mean_size": 10.2}}}, {"quantity": "the work of adhesion (the least, where several interfaces were parted), in J/m²", "methods_and_checks": ["Plane-wave DFT, at 0 K, with the other methods as single points. Works of adhesion missed our lab check, on 12 similar pairs, nearly all with Cu. Clean cells at 0 K differed from the measurements, most of which were made hot, by 99% of their size on average (10 too high)."], "members": [{"member": "Mo(001) | Ru(10-10)", "note": "7:6 cells of Mo:Ru, with their closest rows 11° apart and strains of up to 1.5%. The first layers of the lower Mo and the upper Ru interlock, with mean heights under 0.5 Å apart, so that interface has one mixed layer.", "r²SCAN": 4.99, "PBEsol": 5.33, "RPBE": 4.29}, {"member": "Ru(0001) | Mo(001)", "note": "5:3 cells of Ru:Mo, with their closest rows 14° apart and strains of up to 2.6%. The first layers of the lower Ru and the upper Mo interlock, with mean heights under 0.5 Å apart, so that interface has one mixed layer.", "r²SCAN": 4.73, "PBEsol": 5.03, "RPBE": 4.03}, {"member": "Ru(0001) | Mo(110)", "note": "15:14 cells of Ru:Mo, with their closest rows 11° apart and strains of up to 1.4%.", "r²SCAN": 5.0, "PBEsol": 5.27, "RPBE": 4.26}, {"member": "Ru(0001) | Mo(110), in a second orientation", "note": "12:11 cells of Ru:Mo, with their closest rows 14° apart and strains of up to 2.0%.", "r²SCAN": 4.97, "PBEsol": 5.25, "RPBE": 4.23}], "agreement": {"margin": 0.05, "all methods": {"on_each_member's_sign": {"agree": 4, "disagree": 0}, "on_each_pair's_order": {"agree": 3, "disagree": 0, "too_close_to_tell": 3}}, "PBEsol against r²SCAN": {"on_each_member's_sign": {"agree": 4, "disagree": 0}, "on_each_pair's_order": {"agree": 3, "disagree": 0, "too_close_to_tell": 3}, "mean_difference": 0.297, "mean_absolute_difference_as_percent_of_the_mean_size": 6.0, "mean_absolute_difference_in_changes_between_members_as_percent_of_their_mean_size": 27.7}, "RPBE against r²SCAN": {"on_each_member's_sign": {"agree": 4, "disagree": 0}, "on_each_pair's_order": {"agree": 3, "disagree": 0, "too_close_to_tell": 3}, "mean_difference": -0.72, "mean_absolute_difference_as_percent_of_the_mean_size": 14.6, "mean_absolute_difference_in_changes_between_members_as_percent_of_their_mean_size": 19.3}}}]}